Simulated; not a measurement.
{"series": "Ions by the loss of X from ZrClX2, in the gas", "what_changes": "the ligand X", "about": "These values are gathered from the members' own records, and the series may have further members that aren't given here. A pair of members is compared in the methods that have both. The methods disagree on it if two put it in opposite orders, each by more than any stated margin, and it's otherwise too close to tell if one is within that margin. Signs are counted likewise. A percentage is null where the mean size is within the margin. Agreement between methods doesn't show that they're right.", "quantities": [{"quantity": "the threshold at 0 K of dissociative attachment, with the electron on what is lost, in eV", "methods_and_checks": ["A threshold is the least energy that an electron has to bring for the parts at rest, with no barrier or resonance calculated, and a negative one means that the step gives out energy. Single points in PySCF, in a triple-zeta basis with diffuse functions (quadruple zeta for CCSD(T)), on ωB97X-D3(BJ) structures, with a shared spin–orbit shift and, unless the value is vertical, zero-point energy. A member may never have been made. Each ion has the lowest form that any start reached. Other isomers weren't searched for, and may lie lower. Thresholds of attachment aren't checked against measurements."], "members": [{"member": "e⁻ + ZrCp2Cl → ZrCpCl + Cp⁻ (X = Cp)", "ωB97M-V": 2.78, "PBE0-D3(BJ)": 2.68, "r²SCAN-D4": 2.59, "B2GP-PLYP-D3(BJ)": 2.85}, {"member": "e⁻ + ZrH2Cl → ZrHCl + H⁻ (X = H)", "note": "ZrH2Cl keeps 1 imaginary mode, of up to 67i cm⁻¹, which pushing the atoms that way didn't remove.", "ωB97M-V": 2.38, "PBE0-D3(BJ)": 2.38, "r²SCAN-D4": 2.32, "B2GP-PLYP-D3(BJ)": 2.56, "CCSD(T)": 2.45}, {"member": "e⁻ + ZrF2Cl → ZrFCl + F⁻ (X = F)", "ωB97M-V": 3.57, "PBE0-D3(BJ)": 3.52, "r²SCAN-D4": 3.6, "B2GP-PLYP-D3(BJ)": 3.54, "CCSD(T)": 3.61}, {"member": "e⁻ + ZrClBr2 → ZrClBr + Br⁻ (X = Br)", "ωB97M-V": 1.27, "PBE0-D3(BJ)": 1.29, "r²SCAN-D4": 1.31, "B2GP-PLYP-D3(BJ)": 1.41, "CCSD(T)": 1.33}, {"member": "e⁻ + ZrCl(NH2)2 → ZrCl(NH2) + NH2⁻ (X = NH2, amido)", "note": "The singlet of ZrCl(NH2) lies too close to its triplet to be sure of its spin.", "ωB97M-V": 3.92, "PBE0-D3(BJ)": 3.92, "r²SCAN-D4": 3.88, "B2GP-PLYP-D3(BJ)": 3.94, "CCSD(T)": 3.91}, {"member": "e⁻ + ZrCl(NMe2)2 → ZrCl(NMe2) + NMe2⁻ (X = NMe2, dimethylamido)", "note": "The methods disagree on the spin of ZrCl(NMe2): the singlet is lower in ωB97M-V, by up to 0.02 eV. The relaxed ZrCl(NMe2) is taken as the triplet in every method.", "ωB97M-V": 3.57, "PBE0-D3(BJ)": 3.51, "r²SCAN-D4": 3.42, "B2GP-PLYP-D3(BJ)": 3.68}, {"member": "e⁻ + ZrCl(OH)2 → ZrCl(OH) + OH⁻ (X = OH, hydroxo)", "note": "The singlet of ZrCl(OH) lies too close to its triplet to be sure of its spin.", "ωB97M-V": 4.01, "PBE0-D3(BJ)": 3.96, "r²SCAN-D4": 3.96, "B2GP-PLYP-D3(BJ)": 3.99, "CCSD(T)": 3.99}, {"member": "e⁻ + ZrCl(OMe)2 → ZrCl(OMe) + OCH3⁻ (X = OMe, methoxo)", "note": "The singlet of ZrCl(OMe) lies too close to its triplet to be sure of its spin.", "ωB97M-V": 3.74, "PBE0-D3(BJ)": 3.65, "r²SCAN-D4": 3.64, "B2GP-PLYP-D3(BJ)": 3.81, "CCSD(T)": 3.82}], "agreement": {"margin": 0.05, "all methods": {"on_each_member's_sign": {"agree": 8, "disagree": 0}, "on_each_pair's_order": {"agree": 25, "disagree": 1, "too_close_to_tell": 2}}, "PBE0-D3(BJ) against ωB97M-V": {"on_each_member's_sign": {"agree": 8, "disagree": 0}, "on_each_pair's_order": {"agree": 26, "disagree": 0, "too_close_to_tell": 2}, "mean_difference": -0.0412, "mean_absolute_difference_as_percent_of_the_mean_size": 1.5, "mean_absolute_difference_in_changes_between_members_as_percent_of_their_mean_size": 4.9}, "r²SCAN-D4 against ωB97M-V": {"on_each_member's_sign": {"agree": 8, "disagree": 0}, "on_each_pair's_order": {"agree": 26, "disagree": 0, "too_close_to_tell": 2}, "mean_difference": -0.065, "mean_absolute_difference_as_percent_of_the_mean_size": 2.6, "mean_absolute_difference_in_changes_between_members_as_percent_of_their_mean_size": 9.1}, "B2GP-PLYP-D3(BJ) against ωB97M-V": {"on_each_member's_sign": {"agree": 8, "disagree": 0}, "on_each_pair's_order": {"agree": 26, "disagree": 0, "too_close_to_tell": 2}, "mean_difference": 0.0675, "mean_absolute_difference_as_percent_of_the_mean_size": 2.5, "mean_absolute_difference_in_changes_between_members_as_percent_of_their_mean_size": 8.5}, "CCSD(T) against ωB97M-V": {"on_each_member's_sign": {"agree": 6, "disagree": 0}, "on_each_pair's_order": {"agree": 15, "disagree": 0}, "mean_difference": 0.0367, "mean_absolute_difference_as_percent_of_the_mean_size": 1.5, "mean_absolute_difference_in_changes_between_members_as_percent_of_their_mean_size": 4.1}}}, {"quantity": "the threshold at 0 K of dissociative ionisation, in eV", "methods_and_checks": ["A threshold is the least energy that an electron has to bring for the parts at rest, with no barrier or resonance calculated, and a negative one means that the step gives out energy. Single points in PySCF, in a triple-zeta basis with diffuse functions (quadruple zeta for CCSD(T)), on ωB97X-D3(BJ) structures, with a shared spin–orbit shift and, unless the value is vertical, zero-point energy. A member may never have been made. Each ion has the lowest form that any start reached. Other isomers weren't searched for, and may lie lower. The check that follows covers only the members that are marked as within it. On 16 measured thresholds of dissociative ionisation (of halomethanes, three hydrides and three carbonyls), ωB97M-V is off by a mean of 0.25 eV (2.1%), which passes the limit of 3% that was set beforehand, as do its trends."], "members": [{"member": "e⁻ + ZrCp2Cl → ZrCpCl⁺ + Cp + 2 e⁻ (X = Cp)", "ωB97M-V": 10.77, "PBE0-D3(BJ)": 10.72, "r²SCAN-D4": 10.7, "B2GP-PLYP-D3(BJ)": 11.01}, {"member": "e⁻ + ZrH2Cl → ZrHCl⁺ + H + 2 e⁻ (X = H)", "note": "ZrH2Cl keeps 1 imaginary mode, of up to 67i cm⁻¹, which pushing the atoms that way didn't remove.", "ωB97M-V": 10.15, "PBE0-D3(BJ)": 10.05, "r²SCAN-D4": 10.1, "B2GP-PLYP-D3(BJ)": 10.09, "CCSD(T)": 10.19}, {"member": "e⁻ + ZrF2Cl → ZrFCl⁺ + F + 2 e⁻ (X = F)", "ωB97M-V": 14.05, "PBE0-D3(BJ)": 13.96, "r²SCAN-D4": 14.08, "B2GP-PLYP-D3(BJ)": 14.11, "CCSD(T)": 14.18}, {"member": "e⁻ + ZrClBr2 → ZrClBr⁺ + Br + 2 e⁻ (X = Br)", "ωB97M-V": 11.67, "PBE0-D3(BJ)": 11.72, "r²SCAN-D4": 11.78, "B2GP-PLYP-D3(BJ)": 11.82, "CCSD(T)": 11.8}, {"member": "e⁻ + ZrCl(NH2)2 → ZrCl(NH2)⁺ + NH2 + 2 e⁻ (X = NH2, amido)", "ωB97M-V": 11.09, "PBE0-D3(BJ)": 11.0, "r²SCAN-D4": 10.94, "B2GP-PLYP-D3(BJ)": 11.13, "CCSD(T)": 11.2}, {"member": "e⁻ + ZrCl(NMe2)2 → ZrCl(NMe2)⁺ + NMe2 + 2 e⁻ (X = NMe2, dimethylamido)", "ωB97M-V": 10.16, "PBE0-D3(BJ)": 10.09, "r²SCAN-D4": 9.98, "B2GP-PLYP-D3(BJ)": 10.26}, {"member": "e⁻ + ZrCl(OH)2 → ZrCl(OH)⁺ + OH + 2 e⁻ (X = OH, hydroxo)", "ωB97M-V": 12.35, "PBE0-D3(BJ)": 12.23, "r²SCAN-D4": 12.25, "B2GP-PLYP-D3(BJ)": 12.42, "CCSD(T)": 12.49}, {"member": "e⁻ + ZrCl(OMe)2 → ZrCl(OMe)⁺ + OCH3 + 2 e⁻ (X = OMe, methoxo)", "ωB97M-V": 11.61, "PBE0-D3(BJ)": 11.46, "r²SCAN-D4": 11.44, "B2GP-PLYP-D3(BJ)": 11.72, "CCSD(T)": 11.82}], "agreement": {"margin": 0.05, "all methods": {"on_each_member's_sign": {"agree": 8, "disagree": 0}, "on_each_pair's_order": {"agree": 26, "disagree": 1, "too_close_to_tell": 1}}, "PBE0-D3(BJ) against ωB97M-V": {"on_each_member's_sign": {"agree": 8, "disagree": 0}, "on_each_pair's_order": {"agree": 27, "disagree": 0, "too_close_to_tell": 1}, "mean_difference": -0.0775, "mean_absolute_difference_as_percent_of_the_mean_size": 0.8, "mean_absolute_difference_in_changes_between_members_as_percent_of_their_mean_size": 4.4}, "r²SCAN-D4 against ωB97M-V": {"on_each_member's_sign": {"agree": 8, "disagree": 0}, "on_each_pair's_order": {"agree": 27, "disagree": 0, "too_close_to_tell": 1}, "mean_difference": -0.0725, "mean_absolute_difference_as_percent_of_the_mean_size": 0.9, "mean_absolute_difference_in_changes_between_members_as_percent_of_their_mean_size": 8.1}, "B2GP-PLYP-D3(BJ) against ωB97M-V": {"on_each_member's_sign": {"agree": 8, "disagree": 0}, "on_each_pair's_order": {"agree": 27, "disagree": 0, "too_close_to_tell": 1}, "mean_difference": 0.0888, "mean_absolute_difference_as_percent_of_the_mean_size": 0.9, "mean_absolute_difference_in_changes_between_members_as_percent_of_their_mean_size": 6.8}, "CCSD(T) against ωB97M-V": {"on_each_member's_sign": {"agree": 6, "disagree": 0}, "on_each_pair's_order": {"agree": 14, "disagree": 0, "too_close_to_tell": 1}, "mean_difference": 0.127, "mean_absolute_difference_as_percent_of_the_mean_size": 1.1, "mean_absolute_difference_in_changes_between_members_as_percent_of_their_mean_size": 4.0}}}, {"quantity": "the threshold at 0 K of dissociative attachment, with the electron on what remains, in eV", "methods_and_checks": ["A threshold is the least energy that an electron has to bring for the parts at rest, with no barrier or resonance calculated, and a negative one means that the step gives out energy. Single points in PySCF, in a triple-zeta basis with diffuse functions (quadruple zeta for CCSD(T)), on ωB97X-D3(BJ) structures, with a shared spin–orbit shift and, unless the value is vertical, zero-point energy. A member may never have been made. Each ion has the lowest form that any start reached. Other isomers weren't searched for, and may lie lower. Thresholds of attachment aren't checked against measurements."], "members": [{"member": "e⁻ + ZrCp2Cl → ZrCpCl⁻ + Cp (X = Cp)", "note": "The methods disagree on the spin of ZrCpCl⁻: the doublet is lower in ωB97M-V, by up to 0.03 eV. The relaxed ZrCpCl⁻ is taken as the quartet in every method.", "ωB97M-V": 3.88, "PBE0-D3(BJ)": 3.56, "r²SCAN-D4": 3.38, "B2GP-PLYP-D3(BJ)": 3.98}, {"member": "e⁻ + ZrH2Cl → ZrHCl⁻ + H (X = H)", "note": "ZrH2Cl keeps 1 imaginary mode, of up to 67i cm⁻¹, which pushing the atoms that way didn't remove.", "ωB97M-V": 2.02, "PBE0-D3(BJ)": 2.05, "r²SCAN-D4": 2.05, "B2GP-PLYP-D3(BJ)": 2.02, "CCSD(T)": 1.95}, {"member": "e⁻ + ZrF2Cl → ZrFCl⁻ + F (X = F)", "note": "The methods disagree on the spin of ZrFCl⁻: the quartet is lower in r²SCAN-D4, by up to 0.04 eV. The relaxed ZrFCl⁻ is taken as the doublet in every method.", "ωB97M-V": 5.56, "PBE0-D3(BJ)": 5.65, "r²SCAN-D4": 5.92, "B2GP-PLYP-D3(BJ)": 5.59, "CCSD(T)": 5.53}, {"member": "e⁻ + ZrClBr2 → ZrClBr⁻ + Br (X = Br)", "note": "The methods disagree on the spin of ZrClBr⁻: the quartet is lower in PBE0-D3(BJ), by up to 0.02 eV. The relaxed ZrClBr⁻ is taken as the doublet in every method.", "ωB97M-V": 2.9, "PBE0-D3(BJ)": 3.25, "r²SCAN-D4": 3.26, "B2GP-PLYP-D3(BJ)": 3.15, "CCSD(T)": 2.97}, {"member": "e⁻ + ZrCl(NH2)2 → ZrCl(NH2)⁻ + NH2 (X = NH2, amido)", "ωB97M-V": 3.56, "PBE0-D3(BJ)": 3.65, "r²SCAN-D4": 3.7, "B2GP-PLYP-D3(BJ)": 3.62, "CCSD(T)": 3.5}, {"member": "e⁻ + ZrCl(NMe2)2 → ZrCl(NMe2)⁻ + NMe2 (X = NMe2, dimethylamido)", "ωB97M-V": 3.11, "PBE0-D3(BJ)": 3.2, "r²SCAN-D4": 3.12, "B2GP-PLYP-D3(BJ)": 3.3}, {"member": "e⁻ + ZrCl(OH)2 → ZrCl(OH)⁻ + OH (X = OH, hydroxo)", "ωB97M-V": 4.63, "PBE0-D3(BJ)": 4.69, "r²SCAN-D4": 4.73, "B2GP-PLYP-D3(BJ)": 4.7, "CCSD(T)": 4.62}, {"member": "e⁻ + ZrCl(OMe)2 → ZrCl(OMe)⁻ + OCH3 (X = OMe, methoxo)", "ωB97M-V": 4.08, "PBE0-D3(BJ)": 4.14, "r²SCAN-D4": 4.25, "B2GP-PLYP-D3(BJ)": 4.27, "CCSD(T)": 4.19}], "agreement": {"margin": 0.05, "all methods": {"on_each_member's_sign": {"agree": 8, "disagree": 0}, "on_each_pair's_order": {"agree": 26, "disagree": 2}}, "PBE0-D3(BJ) against ωB97M-V": {"on_each_member's_sign": {"agree": 8, "disagree": 0}, "on_each_pair's_order": {"agree": 26, "disagree": 1, "too_close_to_tell": 1}, "mean_difference": 0.0563, "mean_absolute_difference_as_percent_of_the_mean_size": 3.7, "mean_absolute_difference_in_changes_between_members_as_percent_of_their_mean_size": 13.9}, "r²SCAN-D4 against ωB97M-V": {"on_each_member's_sign": {"agree": 8, "disagree": 0}, "on_each_pair's_order": {"agree": 26, "disagree": 2}, "mean_difference": 0.0838, "mean_absolute_difference_as_percent_of_the_mean_size": 5.6, "mean_absolute_difference_in_changes_between_members_as_percent_of_their_mean_size": 22.4}, "B2GP-PLYP-D3(BJ) against ωB97M-V": {"on_each_member's_sign": {"agree": 8, "disagree": 0}, "on_each_pair's_order": {"agree": 28, "disagree": 0}, "mean_difference": 0.111, "mean_absolute_difference_as_percent_of_the_mean_size": 3.0, "mean_absolute_difference_in_changes_between_members_as_percent_of_their_mean_size": 8.1}, "CCSD(T) against ωB97M-V": {"on_each_member's_sign": {"agree": 6, "disagree": 0}, "on_each_pair's_order": {"agree": 15, "disagree": 0}, "mean_difference": 0.00167, "mean_absolute_difference_as_percent_of_the_mean_size": 1.5, "mean_absolute_difference_in_changes_between_members_as_percent_of_their_mean_size": 5.6}}}]}